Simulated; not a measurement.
{"formula": "Mg14CoCrO16", "space_group": "Pmmm", "property": "orbital make-up of the electronic states", "method": {"name": "r²SCAN+U (U = 2.3 eV on Co and 1 eV on Cr), with Löwdin's projections of the states", "program": "our DFT code", "known_error": "In our tests on eleven compounds of Cr to Ni, VASP's U, which acts on other orbitals than our DFT code's, gave the d states 1 to 9 points more of the valence edge, in one made the lowest empty state another band's, and moved the d states' centre up by up to 0.4 eV and the anion's p down by up to 0.6 in the five where those were compared, while another choice of orbitals often changes a share by 10 to 60% of itself."}, "notes": ["Our DFT code projects the states on free atoms' orbitals, made orthogonal by Löwdin's method, and our own script averages over energy, so counts and shares are approximate.", "A shell's centre is the mean energy of the middle 80% of its filled states, over all its element's atoms, and its marks are the means around their 10% and 90% points. Its count includes its share of the bonds, so a formally empty shell has one too.", "What a shell has below the lowest energy that is counted, as in the 2s bands of N, O and F, is left out, so its count can be short.", "Energies are from the Fermi level, and states are counted down to −12 eV. A shell may have gaps between its marks, so its centre is a mean and needn't be a level. Weight in a distant band can pull a mark far out, and the centre too.", "The U lowers the filled states of the shell that it acts on and raises the empty ones, so these figures depend on its size.", "Densities of states are of both spins, and are converged to about 5%, except beside narrow peaks and in dips. Those at the Fermi level are averaged over about 0.1 eV, so beside a steep edge they take in its tail.", "The rest of the states lies in shells that aren't named, such as most elements' outer s, or in no orbital, as between the atoms. Most metals' empty p shells aren't projected on, so their neighbours' counts and shares take in part of that weight.", "The remaining notes are on the crystal's structure and ground state.", "r²SCAN+U can choose the wrong magnetic order, or give one to a crystal that really has none."], "caution": "The crystal's structure or ground state is in some doubt; see the notes after the results.", "values": {"filled_shells": {"Co 3d": {"electrons_per_atom": 7.7, "centre_eV": -2.4, "lower_mark_eV": -5.9, "upper_mark_eV": -0.8}, "Cr 3d": {"electrons_per_atom": 4.3, "centre_eV": -4.21, "lower_mark_eV": -7.8, "upper_mark_eV": -1.9}, "O 2p": {"electrons_per_atom": 5.5, "centre_eV": -5.71, "lower_mark_eV": -7.7, "upper_mark_eV": -4.3}}, "states_at_the_fermi_level_per_eV_per_atom": 0.05, "mean_states_per_eV_per_atom_in_ranges_from_the_fermi_level": {"−1.5 to 0 eV": 0.065, "−0.3 to 0 eV": 0.046, "0 to 0.3 eV": 0.047, "0 to 1.5 eV": 0.036}, "shares_at_the_fermi_level_percent": {"Co 3d": 73, "Cr 3d": 15, "O 2p": 9, "the rest": 3}, "states_at_the_fermi_level_per_eV_per_atom_of_its_element": {"Co 3d": 1.17, "Cr 3d": 0.23, "O 2p": 0.009}}, "structure": {"cell": {"a": 4.214, "b": 8.411, "c": 8.441}, "sites": [["Mg", "1a", 0, 0, 0], ["Mg", "1c", 0, 0, 0.5], ["Mg", "2o", 0.5, 0.2518, 0], ["Mg", "2p", 0.5, 0.2496, 0.5], ["Mg", "2s", 0.5, 0, 0.2488], ["Mg", "2t", 0.5, 0.5, 0.2447], ["Mg", "4u", 0, 0.2509, 0.2459], ["Co", "1e", 0, 0.5, 0], ["Cr", "1g", 0, 0.5, 0.5], ["O", "1b", 0.5, 0, 0], ["O", "1d", 0.5, 0, 0.5], ["O", "1f", 0.5, 0.5, 0], ["O", "1h", 0.5, 0.5, 0.5], ["O", "2m", 0, 0.2411, 0], ["O", "2n", 0, 0.2539, 0.5], ["O", "2q", 0, 0, 0.2533], ["O", "2r", 0, 0.5, 0.2638], ["O", "4v", 0.5, 0.2509, 0.2506]], "relaxed_in": "r²SCAN+U (U = 2.3 eV on Co and 1 eV on Cr)", "starting_structure": "a calculated one from the Materials Project"}, "ground_state": {"method": "r²SCAN+U", "program": "our DFT code", "energy_above_hull_meV_per_atom": 53, "magnetic_order": "ferromagnetic", "kind_of_order_is_decided_in_this_method": false}, "notes_on_the_results": {"notes": ["Within 1.5 eV of the Fermi level the density of states, per eV and atom and averaged over about 0.1 eV, is highest (0.23) at −1.30 eV. It stays above half of that from −1.43 to −1.18 eV. Within 1.5 eV of the Fermi level it is lowest (0.010) at +0.40 eV.", "The remaining notes are on the crystal's structure and ground state.", "The lowest calculated mixture of competing phases rests on the fitted energy of Co, with which that metal's compounds are usually off by 0.1 eV for each of its atoms, and seldom by over 0.3. Alloys and other metal-rich compounds of Co are left out in r²SCAN+U, and one of them might lower the mixture.", "The magnetic order is undecided, since the lowest states are too close to rank with confidence.", "The electrons with a U may settle in several states, and this is the lowest that a search found in this cell.", "The crystal comes out as a metal with its U, which suits insulators: a U favours moments, and an order of charges or orbitals that would open a gap can be missed."]}, "run_times": {"this_property": ["Our DFT code, r²SCAN+U single point with density of states (32 atoms, 225 k-points, 1,024-point k-mesh for the density of states, spin-polarised): 1.8 min on 16 vCPUs (AMD EPYC)."]}}